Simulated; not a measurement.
{"formula": "Ag2NiO2", "space_group": "C2/m", "property": "altermagnetism and spin splitting", "method": {"name": "r²SCAN", "program": "dft", "known_error": "Its classing of a given order agreed with a second analysis for all 137 antiferromagnets in our tests, so it is as sure as the calculated order and structure."}, "notes": ["These values belong to the calculated collinear order, which may well not be the real one, and another order would have others.", "In the calculated order, spins are opposed in all of the Ni–Ni pairs at 2.89 Å and in none at 2.92 Å. The real crystal's pattern can be another.", "The remaining notes are on the crystal's structure and ground state.", "A real form can lie above another if it is made at high pressure or temperature. DFT can also misrank two forms, as r²SCAN puts rutile above anatase, and hcp Co above bcc.", "Without a U, r²SCAN can turn an insulating oxide or halide with moments into a metal.", "r²SCAN can give a metal moments that are too large, or that the real one lacks, and can choose the wrong order."], "caution": "The crystal's structure or ground state is in some doubt; see the notes after the results.", "structure": {"cell": {"a": 4.991, "b": 2.917, "c": 8.213, "beta": 93.36}, "sites": [["Ag", "4i", 0.1886, 0, 0.6397], ["Ni", "2a", 0, 0, 0], ["O", "4i", 0.3316, 0, 0.1233]], "relaxed_in": "r²SCAN", "starting_structure": "a measured one from the Crystallography Open Database"}, "values": {"is_altermagnet": false, "largest_spin_moment_within_a_sphere_μB": 0.89}, "ground_state": {"method": "r²SCAN", "program": "dft", "energy_above_hull_meV_per_atom": 34, "magnetic_order": "antiferromagnetic", "kind_of_order_is_decided_in_this_method": false}, "notes_on_the_results": {"notes": ["It isn't an altermagnet, since a translation takes one spin's atoms to the other's, which makes the two spins' bands the same at every k-point. None of the orders that were searched is one.", "The remaining notes are on the crystal's structure and ground state.", "The crystal's relaxation began in space group R-3m with 5 atoms in the primitive cell, and didn't keep that symmetry.", "Another structure of this formula, in space group C2/m too, with much the same sites but 5% larger in volume, lies 25 meV per atom below the crystal.", "The magnetic order is undecided, since the lowest states are too close to rank with confidence."]}}